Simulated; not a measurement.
{"material": "Bi(0001) on Nb₂O₅(111) (B-type pentoxide structure)", "family": "metal films on oxides and halides", "design": {"metal": "Bi(0001)", "substrate": "Nb2O5(111)"}, "interface": "Bi(0001) on Nb₂O₅(111) (B-type pentoxide structure)", "metal_structure": "α-arsenic", "model": "A clean film on a clean face, at 0 K. It is strained to a common cell with at least six of its atoms to a layer, and never to a smaller one or a multiple of that, even where the two lattices match, so it usually meets the face at many different sites. The work of adhesion is the work to part them, or twice the metal's surface energy if that is less. The contact angle follows from it by the Young–Dupré equation.", "method": "r²SCAN+rVV10 with PAW at 450 eV, in the DFT code. The learned potential PET-MAD searched for the face's reconstruction and the film's placing, and DFT relaxed the lowest that it found, with the ceramic's lower half held and the film's outer layers rigid. There is no dipole correction. Each material's crystal and surface energy, and an insulator's band edges, were calculated once beforehand, and aren't among this design's timed runs.", "check_against_measurements": {"summary": "The work of adhesion was compared with published wetting, mostly read at second hand (Harding 1970, Ogino 1973, Li 1992, Gladkikh 2015, and others). Nearly all is of liquid drops, whose works were divided by 0.78, the median ratio of the liquids' measured tensions to the calculated surface energies. On 46 pairs, changes were 0.73 J/m² off, against 0.84 for predicting none, but changes of substrate alone were no better than predicting none, and Fe, Co and Ni on silica came out about 1 J/m² too low. So the least change is supported only for a change of metal. A single contact angle, fitted to all pairs, does better, at 0.60. Pairs that reacted in the laboratory were left out, though some are allowed here, such as Ti on MgO. The angle was not scored, and the height and the barrier are unchecked. Three pairs that were found later, on Y₂O₃ and BaTiO₃, were missed by 0.4 to 0.6 J/m², and leave those figures nearly as they are. Only 16 of the listed crystals were compared, so the rest are unchecked, as are films of Sb, Bi and compounds.", "properties": {"work of adhesion": {"bar": "missed, with an error in a change of 0.73 J/m² where at most 0.45 was allowed, and 73% of signs right where 80% were needed", "least_change_taken_as_resolved": "0.8 J/m²"}}, "failed": {"a work of adhesion's change between two substrates": "an error in a change of 0.68 J/m², against a bar of 0.45 and 0.60 for predicting no change"}}, "known_limit": "The work to part is the strained film's, while the metal's surface energy is the unstrained one. The contact angle, the cap on the work of adhesion and any interface energy therefore mix the two, and may be biased where the strain changes the film's area by over 5%, as it does in this cell. The size of that bias wasn't calculated.", "warnings": ["A barrier below about 1 eV may be no barrier at all, since r²SCAN's Fermi level stops near its own conduction edge, which lies up to 0.8 eV below HSE06's.", "There is no Hubbard U, and no spin unless the metal is a magnet, so electrons that pass to the oxide's cations are poorly described.", "There is no spin–orbit coupling, which weakens the bonds of metallic bismuth, and lowers the conduction edge of a compound of lead or bismuth."], "work_of_adhesion_J_per_m2": 0.32, "work_to_part_J_per_m2": 0.32, "work_to_part_before_sides_relax_J_per_m2": 0.36, "work_to_part_by_PET_MAD_J_per_m2": 0.18, "contact_angle_degrees": 88, "metal_surface_energy_J_per_m2": 0.31, "ceramic_surface_energy_mean_of_both_faces_J_per_m2": 0.99, "first_layer_above_highest_ceramic_atom_angstrom": 2.37, "first_layer_to_nearest_ceramic_atom": {"Bi–O": {"least_angstrom": 2.92, "mean_angstrom": 3.21}, "Bi–Nb": {"least_angstrom": 3.3, "mean_angstrom": 3.82}}, "in_the_top_angstrom_of_a_cell_of_the_bare_face": "5 O and 2 Nb", "area_angstrom2": 100.8, "film_principal_strains": [0.0165, -0.0664], "angle_as_laid_between_film_shortest_in_plane_bond_and_face_shortest_repeat_degrees": 0.0, "k_mesh": [4, 2, 1], "electron_barrier_with_HSE06_edges_eV": 0.56, "ceramic_HSE06_gap_on_its_mesh_eV": 4.18, "barrier_range_over_the_middle_atoms_eV": 0.33, "barrier_definition": "The bulk's HSE06 conduction edge, lined up on the electrostatic potential at the slab's middle atoms, less the slab's r²SCAN+rVV10 Fermi level. The range is the span of those atoms' line-ups. That span is between single sites of a thin, relaxed slab, and isn't the mean's error. In 173 test designs the innermost atoms alone moved the mean by at most about 0.25 eV.", "bulk_HSE06_and_r2SCAN_edges_seconds_on_16_CPUs": 34, "crystals": ["Nb₂O₅ is indexed in C2/c, with a = 12.775 Å, b = 4.868 Å, c = 5.549 Å, β = 105.1°, as DFT relaxed it. It started from the Crystallography Open Database's entry 1528678, which PET-MAD relaxed first.", "Bi is indexed in R-3m, with a = 4.521 Å, c = 12.034 Å, as DFT relaxed it. It started from the Crystallography Open Database's entry 9009658, which PET-MAD relaxed first."], "structure_relaxed_by_PET_MAD": {"cell_angstrom": [[-0.386, 7.371, 0.0], [-13.671, 0.0, 0.0], [0.0, 0.0, 33.324]], "elements": ["O", "O", "O", "O", "O", "O", "O", "O", "Nb", "Nb", "Nb", "Nb", "O", "O", "O", "O", "Nb", "Nb", "Nb", "Nb", "O", "O", "O", "O", "O", "O", "O", "O", "O", "O", "O", "O", "O", "O", "O", "O", "Nb", "Nb", "Nb", "Nb", "O", "O", "O", "O", "Nb", "Nb", "Nb", "Nb", "O", "O", "O", "O", "O", "O", "O", "O", "O", "O", "O", "O", "O", "O", "O", "O", "Nb", "Nb", "Nb", "Nb", "O", "O", "O", "O", "Nb", "Nb", "Nb", "Nb", "O", "O", "O", "O", "O", "O", "O", "O", "Bi", "Bi", "Bi", "Bi", "Bi", "Bi", "Bi", "Bi", "Bi", "Bi", "Bi", "Bi", "Bi", "Bi", "Bi", "Bi", "Bi", "Bi", "Bi", "Bi", "Bi", "Bi", "Bi", "Bi", "Bi", "Bi", "Bi", "Bi", "Bi", "Bi", "Bi", "Bi", "Bi", "Bi", "Bi", "Bi"], "positions_angstrom": [[-4.258, 1.034, 5.5], [-11.094, 1.034, 5.5], [-13.674, 7.089, 5.932], [-6.838, 7.089, 5.932], [-6.268, 2.934, 6.226], [-13.104, 2.934, 6.226], [-2.388, 2.813, 6.386], [-9.224, 2.813, 6.386], [-4.377, 2.632, 6.434], [-11.212, 2.632, 6.434], [-4.729, 6.618, 6.453], [-11.564, 6.618, 6.453], [-4.43, 4.895, 5.97], [-11.265, 4.895, 5.97], [-1.076, 5.018, 7.196], [-7.912, 5.018, 7.196], [-0.902, 3.211, 7.415], [-7.738, 3.211, 7.415], [-1.027, 6.946, 7.417], [-7.863, 6.946, 7.417], [-2.923, 7.046, 7.075], [-9.759, 7.046, 7.075], [-5.725, 6.429, 7.998], [-12.56, 6.429, 7.998], [-4.505, 2.026, 8.12], [-11.34, 2.026, 8.12], [-0.257, 1.318, 8.31], [-7.093, 1.318, 8.31], [-6.296, 3.811, 9.027], [-13.131, 3.811, 9.027], [-2.051, 3.158, 9.089], [-8.887, 3.158, 9.089], [-1.093, 6.174, 9.51], [-7.928, 6.174, 9.51], [-3.977, 5.498, 9.834], [-10.812, 5.498, 9.834], [-5.89, 5.501, 9.843], [-12.725, 5.501, 9.843], [-5.727, 1.869, 9.9], [-12.562, 1.869, 9.9], [-5.386, 0.139, 10.266], [-12.221, 0.139, 10.266], [-2.51, 0.739, 10.394], [-9.345, 0.739, 10.394], [-2.537, 6.384, 10.761], [-9.366, 6.387, 10.766], [-2.398, 2.78, 10.798], [-9.234, 2.782, 10.799], [-4.321, 2.754, 10.812], [-11.158, 2.755, 10.812], [-0.374, 2.081, 11.176], [-7.203, 2.084, 11.173], [-6.243, 5.096, 11.584], [-13.063, 5.108, 11.594], [-1.977, 4.44, 11.659], [-8.827, 4.448, 11.664], [-1.191, 6.955, 12.393], [-8.023, 6.949, 12.382], [-3.783, 6.18, 12.524], [-10.613, 6.194, 12.602], [-2.599, 1.809, 12.692], [-9.41, 1.816, 12.666], [-5.366, 1.225, 13.674], [-12.231, 1.225, 13.618], [-0.448, 1.341, 13.246], [-7.24, 1.344, 13.243], [-0.508, 5.067, 13.249], [-7.375, 5.069, 13.244], [-0.355, 3.258, 13.499], [-7.194, 3.259, 13.495], [-3.86, 3.428, 14.677], [-10.687, 3.381, 14.719], [-3.539, 1.657, 14.256], [-10.411, 1.652, 14.19], [-3.895, 5.58, 14.199], [-10.725, 5.624, 14.284], [-5.894, 5.463, 14.299], [-12.716, 5.454, 14.342], [-1.987, 5.337, 14.456], [-8.829, 5.34, 14.493], [-1.464, 1.222, 14.779], [-8.27, 1.199, 14.747], [-4.0, 7.186, 15.151], [-10.856, 7.287, 15.193], [-15.331, 5.486, 17.664], [-13.225, 9.15, 17.684], [-19.885, 5.454, 17.704], [-17.807, 9.15, 17.8], [-24.452, 5.394, 17.826], [-22.363, 9.159, 17.713], [-17.632, 6.606, 19.368], [-15.518, 10.358, 19.34], [-22.181, 6.649, 19.362], [-20.13, 10.344, 19.404], [-13.109, 6.653, 19.359], [-24.676, 10.248, 19.43], [-15.191, 7.608, 22.2], [-12.72, 3.922, 22.2], [-19.748, 7.608, 22.2], [-17.276, 3.922, 22.2], [-24.305, 7.608, 22.2], [-21.833, 3.922, 22.2], [-15.062, 5.151, 23.813], [-12.977, 8.836, 23.813], [-19.619, 5.151, 23.813], [-17.534, 8.836, 23.813], [-24.176, 5.151, 23.813], [-22.091, 8.836, 23.813], [-17.405, 6.379, 26.212], [-15.32, 10.065, 26.212], [-21.962, 6.379, 26.212], [-19.877, 10.065, 26.212], [-12.848, 6.379, 26.212], [-24.434, 10.065, 26.212], [-15.191, 7.608, 27.824], [-12.72, 3.922, 27.824], [-19.748, 7.608, 27.824], [-17.276, 3.922, 27.824], [-24.305, 7.608, 27.824], [-21.833, 3.922, 27.824]]}, "structure_relaxed_by_DFT": {"cell_angstrom": [[-0.386, 7.371, 0.0], [-13.671, 0.0, 0.0], [0.0, 0.0, 33.324]], "elements": ["O", "O", "O", "O", "O", "O", "O", "O", "Nb", "Nb", "Nb", "Nb", "O", "O", "O", "O", "Nb", "Nb", "Nb", "Nb", "O", "O", "O", "O", "O", "O", "O", "O", "O", "O", "O", "O", "O", "O", "O", "O", "Nb", "Nb", "Nb", "Nb", "O", "O", "O", "O", "Nb", "Nb", "Nb", "Nb", "O", "O", "O", "O", "O", "O", "O", "O", "O", "O", "O", "O", "O", "O", "O", "O", "Nb", "Nb", "Nb", "Nb", "O", "O", "O", "O", "Nb", "Nb", "Nb", "Nb", "O", "O", "O", "O", "O", "O", "O", "O", "Bi", "Bi", "Bi", "Bi", "Bi", "Bi", "Bi", "Bi", "Bi", "Bi", "Bi", "Bi", "Bi", "Bi", "Bi", "Bi", "Bi", "Bi", "Bi", "Bi", "Bi", "Bi", "Bi", "Bi", "Bi", "Bi", "Bi", "Bi", "Bi", "Bi", "Bi", "Bi", "Bi", "Bi", "Bi", "Bi"], "positions_angstrom": [[-4.258, 1.034, 5.5], [-11.094, 1.034, 5.5], [-13.674, 7.089, 5.932], [-6.838, 7.089, 5.932], [-6.268, 2.934, 6.226], [-13.104, 2.934, 6.226], [-2.388, 2.813, 6.386], [-9.224, 2.813, 6.386], [-4.377, 2.632, 6.434], [-11.212, 2.632, 6.434], [-4.729, 6.618, 6.453], [-11.564, 6.618, 6.453], [-4.43, 4.895, 5.97], [-11.265, 4.895, 5.97], [-1.076, 5.018, 7.196], [-7.912, 5.018, 7.196], [-0.902, 3.211, 7.415], [-7.738, 3.211, 7.415], [-1.027, 6.946, 7.417], [-7.863, 6.946, 7.417], [-2.923, 7.046, 7.075], [-9.759, 7.046, 7.075], [-5.725, 6.429, 7.998], [-12.56, 6.429, 7.998], [-4.505, 2.026, 8.12], [-11.34, 2.026, 8.12], [-0.257, 1.318, 8.31], [-7.093, 1.318, 8.31], [-6.296, 3.811, 9.027], [-13.131, 3.811, 9.027], [-2.051, 3.158, 9.089], [-8.887, 3.158, 9.089], [-1.093, 6.174, 9.51], [-7.928, 6.174, 9.51], [-3.977, 5.498, 9.834], [-10.812, 5.498, 9.834], [-5.89, 5.501, 9.843], [-12.725, 5.501, 9.843], [-5.727, 1.869, 9.9], [-12.562, 1.869, 9.9], [-5.386, 0.139, 10.266], [-12.221, 0.139, 10.266], [-2.51, 0.739, 10.394], [-9.345, 0.739, 10.394], [-2.54, 6.386, 10.774], [-9.369, 6.391, 10.78], [-2.398, 2.774, 10.811], [-9.241, 2.783, 10.806], [-4.324, 2.752, 10.814], [-11.16, 2.763, 10.808], [-0.368, 2.095, 11.144], [-7.197, 2.099, 11.147], [-6.25, 5.084, 11.569], [-13.054, 5.104, 11.585], [-1.969, 4.438, 11.636], [-8.834, 4.45, 11.644], [-1.195, 6.945, 12.349], [-8.025, 6.938, 12.334], [-3.791, 6.202, 12.47], [-10.61, 6.23, 12.58], [-2.543, 1.85, 12.709], [-9.379, 1.844, 12.654], [-5.352, 1.234, 13.638], [-12.212, 1.235, 13.517], [-0.46, 1.328, 13.236], [-7.231, 1.33, 13.222], [-0.517, 5.06, 13.246], [-7.402, 5.061, 13.241], [-0.344, 3.257, 13.5], [-7.203, 3.255, 13.498], [-3.923, 3.479, 14.563], [-10.72, 3.402, 14.645], [-3.569, 1.683, 14.271], [-10.449, 1.666, 14.15], [-3.923, 5.589, 14.151], [-10.746, 5.654, 14.278], [-5.933, 5.527, 14.248], [-12.74, 5.502, 14.328], [-2.009, 5.345, 14.401], [-8.85, 5.356, 14.472], [-1.416, 1.17, 14.768], [-8.236, 1.138, 14.703], [-4.01, 7.18, 15.099], [-10.876, 7.324, 15.163], [-15.211, 5.438, 17.465], [-13.138, 9.106, 17.467], [-19.845, 5.418, 17.497], [-17.721, 9.136, 17.567], [-24.376, 5.339, 17.661], [-22.29, 9.141, 17.551], [-17.554, 6.574, 19.128], [-15.425, 10.313, 19.142], [-22.109, 6.623, 19.199], [-20.043, 10.33, 19.223], [-13.027, 6.633, 19.191], [-24.623, 10.204, 19.272], [-15.19, 7.644, 21.809], [-12.718, 3.958, 21.809], [-19.747, 7.644, 21.809], [-17.275, 3.958, 21.809], [-24.304, 7.644, 21.809], [-21.832, 3.958, 21.809], [-15.061, 5.187, 23.422], [-12.976, 8.872, 23.422], [-19.618, 5.187, 23.422], [-17.532, 8.872, 23.422], [-24.175, 5.187, 23.422], [-22.089, 8.872, 23.422], [-17.404, 6.415, 25.82], [-15.318, 10.101, 25.82], [-21.961, 6.415, 25.82], [-19.875, 10.101, 25.82], [-12.847, 6.415, 25.82], [-24.432, 10.101, 25.82], [-15.19, 7.644, 27.433], [-12.718, 3.958, 27.433], [-19.747, 7.644, 27.433], [-17.275, 3.958, 27.433], [-24.304, 7.644, 27.433], [-21.832, 3.958, 27.433]]}, "run_times": ["search of a film's placings with PET-MAD (120 atoms): 87 s on 16 vCPUs (AMD EPYC).", "r²SCAN+rVV10 relaxation of a slab, 5 runs (36 to 120 atoms): 46 to 386 s each on 16 vCPUs (AMD EPYC).", "r²SCAN+rVV10 levels of a slab (120 atoms): 82 s on 16 vCPUs (AMD EPYC)."]}